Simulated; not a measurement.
{"formula": "SiO2", "space_group": "P4_12_12", "property": "spin–orbit splittings at the band edges", "method": {"name": "r²SCAN with spin–orbit coupling", "program": "dft", "known_error": "In our tests on 11 semiconductors with no atom heavier than tellurium, r²SCAN's split-off energies were typically 5% under the measured ones (in Carrier and Wei, arXiv:cond-mat/0403409), while its gaps are usually too narrow, and its spin splittings have had only one test against measurement (Sakano et al., arXiv:1205.3005)."}, "notes": ["The bands, and so the gap, were made self-consistent with spin–orbit coupling, with no atom moved.", "The remaining notes are on the crystal's structure and ground state.", "A real form can lie above another if it is made at high pressure or temperature. DFT can also misrank two forms, as r²SCAN puts rutile above anatase, and hcp Co above bcc.", "The gap in r²SCAN is typically 20 to 30% too narrow, by our tests."], "caution": "The crystal's structure or ground state is in some doubt; see the notes after the results.", "structure": {"cell": {"a": 4.983, "c": 6.921}, "sites": [["Si", "4a", 0.1979, 0.1979, 0], ["O", "8b", 0.1085, 0.7617, 0.4311]], "relaxed_in": "r²SCAN", "starting_structure": "a calculated one from the Open Quantum Materials Database"}, "values": {"r²SCAN_gap_without_the_coupling_eV": 6.34, "r²SCAN_gap_with_the_coupling_eV": 6.34, "valence_top_at": "Γ", "conduction_bottom_at": "Γ", "valence_spin_splitting_meV": 0, "valence_spin_splitting_coefficient_α_eV_Å": "under 0.05", "conduction_spin_splitting_meV": 0, "conduction_spin_splitting_coefficient_α_eV_Å": "under 0.05"}, "measured": ["Measured on SiO2 (quartz, P3121): band gap 9.0 eV (approximate).", "Measured on SiO2 (amorphous, fused silica): band gap 9.0 eV (298 K).", "Measured on SiO2 (amorphous): band gap 8.8 eV (photoconductivity threshold taken as the gap)."], "ground_state": {"method": "r²SCAN", "program": "dft", "energy_above_hull_meV_per_atom": 7, "magnetic_order": "none"}, "notes_on_the_results": {"notes": ["Without the coupling, neither edge is a threefold level that lies clear of the other bands, so no split-off energy is given.", "Spins at the valence edge: the band's two branches lie within 1 meV of each other. Near Γ they have no splitting that is linear in k, or one with a coefficient under 0.05 eV Å.", "Spins at the conduction edge: the band's two branches lie within 1 meV of each other. Near Γ they have no splitting that is linear in k, or one with a coefficient under 0.05 eV Å.", "The remaining notes are on the crystal's structure and ground state.", "The crystal's relaxation began in space group P2_12_12_1 with 24 atoms in the primitive cell, and ended within 0.03 Å of the higher symmetry of space group P4_12_12.", "The crystal lies 7 meV per atom above another structure of this formula, a measured one (COD 9005017) in space group P3_221."]}, "run_times": {"this_property": ["r²SCAN+SOC single point with band energies (12 atoms, 64 k-points, with a search for the band edges over many further k-points): 28 s on 16 vCPUs (Intel Xeon)."]}}